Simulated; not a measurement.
{"formula": "La3SnO6", "space_group": "R-3", "property": "Mössbauer parameters", "of": {"nucleus": "119Sn"}, "method": {"name": "r²SCAN", "program": "dft", "known_error": "In our tests its isomer shifts missed 27 measured ones by 0.12 mm/s on average, and its splittings were typically a quarter off, and too large for tin(II)."}, "notes": ["The parameters are for atoms at rest. Velocities are for the γ ray of 23.87 keV. The splitting has the sign of eQVzz, for the excited level's tabulated quadrupole moment Q of −132 mb (Stone, IAEA, INDC(NDS)-0833, 2021). A site's number counts its element's sites in the structure's order.", "The isomer shift is against CaSnO₃ or SnO₂, from the density at the nucleus by a straight line that is fitted to the measured shifts of 27 sites. How well it ranks similar crystals hasn't been tested.", "Spin–orbit coupling is left out, which can move the gradients at and beside Sn. In our tests it moved some heavy elements' by next to nothing, and Bi's in Bi₂Se₃ by over half.", "The remaining notes are on the crystal's structure and ground state.", "The gap in r²SCAN is typically 20 to 30% too narrow, by our tests."], "values": {"sites": {"Sn1": {"isomer_shift_mm_per_s": 0.22, "quadrupole_splitting_mm_per_s": 0.14, "Vzz_1e21_V_per_m2": -1.64, "asymmetry": 0, "Vzz_axis": "along c"}, "Sn2": {"isomer_shift_mm_per_s": 4.21, "quadrupole_splitting_mm_per_s": -0.44, "Vzz_1e21_V_per_m2": 5.3, "asymmetry": 0, "Vzz_axis": "along c"}}, "mean_isomer_shift_mm_per_s": 2.22}, "structure": {"cell": {"a": 10.299, "c": 11.44}, "sites": [["La", "18f", 0.0394, 0.2662, 0.203], ["Sn", "3a", 0, 0, 0], ["Sn", "3b", 0, 0, 0.5], ["O", "18f", 0.0274, 0.1756, 0.8899], ["O", "18f", 0.0363, 0.2359, 0.4068]], "relaxed_in": "r²SCAN", "starting_structure": "a calculated one from the Alexandria database"}, "ground_state": {"method": "r²SCAN", "program": "dft", "energy_above_hull_meV_per_atom": 104, "magnetic_order": "none"}, "notes_on_the_results": {"notes": ["By Löwdin's projections, Sn1's valence shell holds 0.83 s and 1.53 p electrons, of which the p orbital along the axis of Vzz holds 0.51 electrons, and the two across it 0.51 each on average; Sn2's valence shell holds 1.83 s and 1.23 p electrons, of which the p orbital along the axis of Vzz holds 0.39 electrons, and the two across it 0.42 each on average. These counts move charge from anions to cations, so they compare only between sites with like neighbours, and to about 0.03 electron. In our tests an imbalance of under 0.2 electron followed the gradient poorly. In a few test crystals an s electron was worth about +3.6 mm/s of shift, and a p electron −0.4."]}, "run_times": {"this_property": ["r²SCAN single point with electric field gradients (20 atoms, 128 k-points): 9 s on 16 vCPUs (AMD EPYC).", "r²SCAN single point (20 atoms, 128 k-points): 13 s on 16 vCPUs (AMD EPYC).", "Together these used 5.9 vCPU-minutes."]}}